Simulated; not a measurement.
{"formula": "Sr2NF", "space_group": "R3m", "property": "effective masses", "method": {"name": "r²SCAN without spin–orbit coupling or phonons, as the bare bands' conductivity masses, averaged over each edge's carriers at 300 K", "program": "The DFT code and BoltzTraP2 26.3.1", "known_error": "We have no test on bands as narrow as its holes', whose masses depend strongly on the functional, and whose real carriers often hop as small polarons, while in our tests the electrons' masses of 12 semiconductors were 8% off HSE06's."}, "notes": ["A carrier's mass is the harmonic mean over directions.", "The distance to the next band is the least at one k-point, among the states within 0.1 eV of the edge.", "Values are capped at 50 mₑ. A heavier mass is only rough, and the interpolation's noise can make it far too light.", "Coordinates of k are in the reciprocal axes of the conventional cell.", "The remaining notes are on the crystal's structure and ground state.", "The gap in r²SCAN is typically 20 to 30% too narrow, by our tests."], "values": {"electron_mass_mₑ": 0.37, "electron_masses_by_direction_mₑ": {"in the ab plane": 0.34, "along c": 0.45}, "electron_density_of_states_mass_mₑ": 0.36, "effective_density_of_conduction_states_at_300_K_per_cm3": 5.4e+18, "conduction_bottom_at": "Γ", "distance_to_the_next_conduction_band_eV": 2.26, "hole_mass_mₑ": 5.9, "hole_masses_by_direction_mₑ": {"in the ab plane": 4.0, "along c": "over 50"}, "hole_density_of_states_mass_mₑ": 27, "effective_density_of_valence_states_at_300_K_per_cm3": 3.5e+21, "valence_top_at": "zone-boundary point k = (0, 0.5, 1)", "distance_to_the_next_valence_band_eV": 0.06}, "structure": {"cell": {"a": 3.703, "c": 19.242}, "sites": [["Sr", "3a", 0, 0, 0], ["Sr", "3a", 0, 0, 0.1886], ["N", "3a", 0, 0, 0.5937], ["F", "3a", 0, 0, 0.422]], "relaxed_in": "r²SCAN", "starting_structure": "a calculated one from the Alexandria database"}, "ground_state": {"method": "r²SCAN", "program": "dft", "energy_above_hull_meV_per_atom": 60, "magnetic_order": "none"}, "notes_on_the_results": {"notes": ["Holes, whose edge lies at the zone-boundary point k = (0, 0.5, 1): 3.99 mₑ in the ab plane and 120 along c, with a harmonic mean of 5.89. Their density-of-states mass, with all bands and valleys, is 26.8 mₑ. At the edge's own wavevector, the next band lies 0.13 eV lower. Among the states within 0.1 eV of the edge, that vertical distance falls to about 0.06 eV.", "The remaining notes are on the crystal's structure and ground state.", "The crystal lies 60 meV per atom above another structure of this formula, one built by analogy in space group R-3m."]}, "run_times": {"this_property": ["r²SCAN single point with band energies, 7 runs (4 atoms, 108 k-points): from 5 s (bands at 22 k-points) to 18 s (bands at 320 k-points) on 4 vCPUs (Intel Xeon), summing to 78 s.", "BoltzTraP2, band interpolation and Boltzmann transport (4 atoms, 4 bands, 431 irreducible k-points): 40 s on 4 vCPUs (AMD EPYC).", "Together these used 7.9 vCPU-minutes."]}}